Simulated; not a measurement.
{"property": "hyperfine couplings of a paramagnetic defect, as ESR and ENDOR would see them", "host": "zinc-blende GaP", "formula": "GaP", "defect": "Si on a site of Ga next to a vacancy of Ga", "symbol": "Si_Ga–v_Ga", "charge": 0, "spin_S": "1", "method": "Every coupling is calculated by DFT, and not measured, in the plane-wave PAW program VASP 6.6.1 (a patched build), with the tensors as in Szász, Hornos, Marsman and Gali (Phys. Rev. B 88, 075202). Each is under its method's name: the screened hybrid HSE06; DD-PBE0, an unscreened hybrid with a share of 1/ε∞ = 0.107 of exact exchange (with ε∞ from r²SCAN in our DFT code); the meta-GGA r²SCAN; or the GGA PBEsol. With less exact exchange a trapped carrier tends to spread further. The cell has 216 sites, on r²SCAN's lattice from our DFT code, with one mean-value k-point, a cutoff of 280 eV and the PAW files Ga_GW, P_GW and Si_GW. The starting structure and the spin came from an earlier search over sites, shapes and spins, in r²SCAN and HSE06 in our DFT code. HSE06 relaxed it at that spin, aiming at forces under 0.05 eV/Å. Each method was then made self-consistent at that one structure and spin, from HSE06's orbitals. To show the one k-point's error, which is probably smaller in the hybrids, PBEsol was also run on a 2×2×2 Monkhorst–Pack mesh. It leaves out the frozen core's polarisation at Ga, P and Si. No quadrupole coupling is given for Ga, as the field gradient there depends too much on the PAW file or on spin–orbit coupling. The calculation is scalar-relativistic, with no spin–orbit coupling, and so has no g shift and no orbital term. It has no vibrations either. Nuclear spins, moments and abundances are from EasySpin's table, after Stone (IAEA INDC(NDS)-0658 and 0650).", "lab_check": "For nuclei other than transition-metal guests' own, the method passed its check against 73 measured couplings of 45 centres: HSE06's median error in a coupling's size was 7%, with 65 within 30%. DD-PBE0's was 7%, r²SCAN's 10% and PBEsol's 19%. HSE06's median error in 16 measured quadrupole couplings' sizes was 8%, and 58 of 71 centres had the point group of their source's model. Signs weren't checked, and many of the measured values were read from abstracts or from others' tables. Another 8 measured centres have no finished calculation.", "known_error": "In tests in HSE06 on a few centres, the largest coupling of the atom with the most spin changed by up to 7% in a cell twice as large (5 centres, in SiC, AlN, Si₃N₄ and HfO₂), by up to 3% with a higher cutoff and finer grids (9 centres), and by under 1% when relaxed further (10). In the first two of those tests, weaker couplings changed by up to 11% and 6%. All of those were at the Γ point. For five more centres in smaller cells of InGaZnO₄, In₂O₃ and ZnO, three of them at a mean-value point, the higher cutoff and finer grids changed none by over 4%. In narrower gaps the spin reaches further, and the errors are larger: for Se⁺ in Si, in PBEsol, 512 sites on a mesh changed the nearest Si's coupling by about 20%, and a weaker one by over a factor of two. Each PAW file was tested on a few small radicals or free ions, against all-electron X2C in PySCF in the same functional, with the coupling's operator by our own code. Each isotope below has VASP's error in a for the worst test with s-like spin, and for the worst with pure p or d spin, whose a comes from polarisation alone, where there was such a test. Those errors are percentages of the all-electron HSE06 value, and a positive one lies on the side away from zero. With p or d spin, much of r²SCAN's and PBEsol's difference from HSE06 in a is this error in the core's treatment, so b and the atoms' spins compare the functionals more fairly. The field gradients weren't tested in that way. Quadrupole couplings of B, Zn, Ga, Ge and In may be somewhat off. Searching 61 defects again, with three times the random moves, found a lower state at 7 of their 183 stable charges (4%).", "definitions": "Couplings are for H = S·A·I, with the state's whole spin S, and include the sign of the isotope's magnetic moment. The isotropic part a is the contact term. The axial part b is half of the dipolar principal value of largest size, so an axial tensor has a + 2b along its axis and a − b across it. At g = 2, 28.0 MHz splits a line by 1 mT. Vzz is the electric field gradient's principal value of largest size, and η is |Vxx − Vyy|/|Vzz|. In the methods other than HSE06, b and Vzz are from the principal values whose axes lie nearest to HSE06's. An atom's spin is the net spin, in electrons, of all the space that is nearer to it than to any other atom, so a vacancy's is shared among its neighbours. The parts by angular momentum are those within its PAW sphere, which misses much of a diffuse orbital and can take in some of a neighbour's. Places are in Å from the defect's middle. They and the axes are in the Cartesian frame of the primitive cell below. A small v is a vacancy.", "notes": ["Another state, with Sz = 0, was relaxed too, and in HSE06 lies 0.03 eV above this one. That one has opposed spins, and so is a mixture of spin states, whose own energies usually lie further apart."], "structure_in_HSE06": {"in_words": "One Si lies on a 4-fold site of Ga, with 4 P at 2.23 to 2.30 Å. A 4-fold site of Ga is empty, 3.84 Å from the Si.", "atoms_as_element_x_y_z_spin": ["Si 1.36 -1.36 -0.04 0.00", "P -2.60 2.60 -1.13 0.15", "P -0.02 0.02 -1.11 0.06", "P 2.71 -2.71 -1.28 0.00", "P 2.68 -0.07 1.33 0.00", "P 0.07 -2.68 1.33 0.00", "P -2.74 0.03 1.38 0.61", "P -0.03 2.74 1.38 0.61"]}, "spin_on_all_atoms_by_element": {"HSE06": {"Ga": 0.17, "P": 1.83, "Si": 0.0}, "DD-PBE0": {"Ga": 0.2, "P": 1.8, "Si": 0.0}, "r²SCAN": {"Ga": 0.16, "P": 1.84, "Si": 0.0}, "PBEsol": {"Ga": 0.24, "P": 1.76, "Si": 0.0}, "PBEsol on the mesh": {"Ga": 0.24, "P": 1.76, "Si": 0.0}}, "isotopes": {"²⁹Si": {"I": "1/2", "γ/2π_MHz/T": -8.465, "natural_abundance_percent": 4.6832, "tests_on_radicals": {"with s-like spin": {"all_electron_a_in_HSE06_MHz": -416, "VASP's_error_percent": {"HSE06": 1, "r²SCAN": -5, "PBEsol": 2}}, "with pure p spin": {"all_electron_a_in_HSE06_MHz": -145, "VASP's_error_percent": {"HSE06": 3, "r²SCAN": -15, "PBEsol": 8}}, "VASP's_error_in_b_in_HSE06_percent": -1}}, "³¹P": {"I": "1/2", "γ/2π_MHz/T": 17.251, "natural_abundance_percent": 100.0, "tests_on_radicals": {"with s-like spin": {"all_electron_a_in_HSE06_MHz": 1159, "VASP's_error_percent": {"HSE06": 2, "r²SCAN": -4, "PBEsol": 3}}, "with pure p spin": {"all_electron_a_in_HSE06_MHz": 131, "VASP's_error_percent": {"HSE06": 14, "r²SCAN": -21, "PBEsol": 31}}, "VASP's_error_in_b_in_HSE06_percent": -1}}, "⁶⁹Ga": {"I": "3/2", "γ/2π_MHz/T": 10.248, "Q_barn": 0.171, "natural_abundance_percent": 60.108, "tests_on_radicals": {"with s-like spin": {"all_electron_a_in_HSE06_MHz": 1783, "VASP's_error_percent": {"HSE06": 1, "r²SCAN": -4, "PBEsol": 1}}, "with pure p spin": {"all_electron_a_in_HSE06_MHz": -310, "VASP's_error_percent": {"HSE06": 6, "r²SCAN": 39, "PBEsol": 2}}, "VASP's_error_in_b_in_HSE06_percent": 3}}}, "about_the_shells": "No symmetry was imposed on the runs. The approximate point group has those of the crystal's operations that keep the nearby atoms within 0.07 Å (0.2 Å in a flexible network, if its bonds match), and the main spins and their couplings within 15%, in HSE06 or on a mesh if one was run. Spins and tensors are averaged over it, since the supercell and its k-point often have less symmetry than the defect. Where they split like nuclei by more than that, the group found is too low. A shell is the nuclei of one element that lie about as far from the defect's middle and whose principal values match within about 5% of the largest, by symmetry or by chance. Its values are their mean, and its place, neighbours and axis are those of one of them. Only the defect's own atoms, those with the most spin and the most strongly coupled are given, and none that lies nearly as close to the defect's image in the next cell. The values are for one frozen structure, whose spin can be gathered on fewer atoms than ESR finds. A real centre that hops or tunnels between like distortions shows their average, and one on another of the host's sites may differ.", "approximate_point_group": "Cs", "shells": [{"nucleus": "²⁹Si", "count": 1, "role": "the defect's own", "place_Å": "1.36 -1.36 -0.04", "from_the_nearest_atom_with_the_most_spin_Å": 4.55, "neighbours": "4 P at 2.23 to 2.30 Å", "spin_on_each_atom": {"HSE06": -0.002, "DD-PBE0": -0.001, "r²SCAN": -0.001, "PBEsol": 0.001, "PBEsol on the mesh": 0.001}, "spin_in_its_sphere_in_HSE06": {"s": -0.001, "p": -0.001, "d": 0.001}, "isotropic_a_MHz": {"HSE06": 3.48, "DD-PBE0": 3.26, "r²SCAN": 3.78, "PBEsol": 2.93, "PBEsol on the mesh": 2.06}, "axial_b_MHz": {"HSE06": 0.19, "DD-PBE0": 0.17, "r²SCAN": 0.2, "PBEsol": 0.13, "PBEsol on the mesh": 0.12}, "principal_values_in_HSE06_MHz": [3.85, 3.46, 3.13]}, {"nucleus": "³¹P", "count": 2, "role": "the one with the most spin in HSE06", "place_Å": "-0.03 2.74 1.38", "neighbours": "3 Ga at 2.35 Å", "spin_on_each_atom": {"HSE06": 0.609, "DD-PBE0": 0.546, "r²SCAN": 0.562, "PBEsol": 0.454, "PBEsol on the mesh": 0.46}, "spin_in_its_sphere_in_HSE06": {"s": 0.028, "p": 0.322, "d": -0.001}, "isotropic_a_MHz": {"HSE06": 232, "DD-PBE0": 197, "r²SCAN": 257, "PBEsol": 183, "PBEsol on the mesh": 185}, "axial_b_MHz": {"HSE06": 102, "DD-PBE0": 91.8, "r²SCAN": 93.2, "PBEsol": 74.8, "PBEsol on the mesh": 75.8}, "principal_values_in_HSE06_MHz": [436, 131, 128], "axis_of_b_in_HSE06": "0.57 0.57 0.59"}, {"nucleus": "³¹P", "count": 1, "place_Å": "-2.60 2.60 -1.13", "from_the_nearest_atom_with_the_most_spin_Å": 3.59, "neighbours": "3 Ga at 2.33 to 2.35 Å", "spin_on_each_atom": {"HSE06": 0.153, "DD-PBE0": 0.16, "r²SCAN": 0.161, "PBEsol": 0.146, "PBEsol on the mesh": 0.186}, "spin_in_its_sphere_in_HSE06": {"s": 0.018, "p": 0.079, "d": 0.001}, "isotropic_a_MHz": {"HSE06": 178, "DD-PBE0": 162, "r²SCAN": 182, "PBEsol": 138, "PBEsol on the mesh": 168}, "axial_b_MHz": {"PBEsol": 20.4, "PBEsol on the mesh": 27.3}, "principal_values_in_HSE06_MHz": [225, 155, 153], "axis_of_b_in_HSE06": "0.50 -0.50 0.70"}, {"nucleus": "³¹P", "count": 1, "caution": "Some of these results are doubtful; see the notes after them.", "place_Å": "-0.02 0.02 -1.11", "from_the_nearest_atom_with_the_most_spin_Å": 3.69, "neighbours": "1 Si at 2.23 Å and 2 Ga at 2.38 Å", "spin_on_each_atom": {"HSE06": 0.061, "DD-PBE0": 0.07, "r²SCAN": 0.07, "PBEsol": 0.084, "PBEsol on the mesh": 0.053}, "spin_in_its_sphere_in_HSE06": {"s": 0.005, "p": 0.032, "d": 0.001}, "isotropic_a_MHz": {"HSE06": 48.9, "DD-PBE0": 46.8, "r²SCAN": 57.5, "PBEsol": 51.0, "PBEsol on the mesh": 28.3}, "axial_b_MHz": {"HSE06": 9.1, "DD-PBE0": 10.2, "r²SCAN": 10.0, "PBEsol": 11.6, "PBEsol on the mesh": 6.25}, "principal_values_in_HSE06_MHz": [67.1, 40.9, 38.6], "axis_of_b_in_HSE06": "-0.48 0.48 0.74", "notes_on_the_results": {"caution": ["Between the one k-point and the mesh, PBEsol differs by over a third in this shell's largest hyperfine coupling, so every method is rough there."]}}, {"nucleus": "³¹P", "count": 2, "place_Å": "2.71 2.70 4.08", "from_the_nearest_atom_with_the_most_spin_Å": 3.85, "neighbours": "4 Ga at 2.36 to 2.39 Å", "spin_on_each_atom": {"HSE06": 0.04, "DD-PBE0": 0.04, "r²SCAN": 0.041, "PBEsol": 0.039, "PBEsol on the mesh": 0.043}, "spin_in_its_sphere_in_HSE06": {"s": 0.002, "p": 0.024}, "isotropic_a_MHz": {"HSE06": 20.5, "DD-PBE0": 18.0, "r²SCAN": 23.4, "PBEsol": 17.5, "PBEsol on the mesh": 18.1}, "axial_b_MHz": {"HSE06": 7.92, "DD-PBE0": 7.91, "r²SCAN": 7.91, "PBEsol": 7.37, "PBEsol on the mesh": 8.2}, "principal_values_in_HSE06_MHz": [36.3, 12.8, 12.3], "axis_of_b_in_HSE06": "0.64 0.42 0.64"}, {"nucleus": "³¹P", "count": 2, "place_Å": "-5.44 0.00 4.11", "from_the_nearest_atom_with_the_most_spin_Å": 3.84, "neighbours": "4 Ga at 2.36 to 2.38 Å", "spin_on_each_atom": {"HSE06": 0.043, "DD-PBE0": 0.045, "r²SCAN": 0.046, "PBEsol": 0.047, "PBEsol on the mesh": 0.043}, "spin_in_its_sphere_in_HSE06": {"s": 0.002, "p": 0.026}, "isotropic_a_MHz": {"HSE06": 17.9, "DD-PBE0": 15.7, "r²SCAN": 21.9, "PBEsol": 16.4, "PBEsol on the mesh": 16.8}, "axial_b_MHz": {"HSE06": 8.85, "DD-PBE0": 9.25, "r²SCAN": 9.19, "PBEsol": 9.28, "PBEsol on the mesh": 8.41}, "principal_values_in_HSE06_MHz": [35.6, 9.32, 8.87], "axis_of_b_in_HSE06": "0.67 0.37 -0.65"}, {"nucleus": "³¹P", "count": 2, "place_Å": "2.72 5.44 1.39", "from_the_nearest_atom_with_the_most_spin_Å": 3.85, "neighbours": "4 Ga at 2.36 to 2.38 Å", "spin_on_each_atom": {"HSE06": 0.042, "DD-PBE0": 0.045, "r²SCAN": 0.045, "PBEsol": 0.047, "PBEsol on the mesh": 0.044}, "spin_in_its_sphere_in_HSE06": {"s": 0.002, "p": 0.026}, "isotropic_a_MHz": {"HSE06": 17.7, "DD-PBE0": 15.4, "r²SCAN": 21.7, "PBEsol": 16.0, "PBEsol on the mesh": 18.2}, "axial_b_MHz": {"HSE06": 8.71, "DD-PBE0": 9.2, "r²SCAN": 9.11, "PBEsol": 9.27, "PBEsol on the mesh": 8.57}, "principal_values_in_HSE06_MHz": [35.1, 9.16, 8.77], "axis_of_b_in_HSE06": "0.65 0.67 0.37"}, {"nucleus": "⁶⁹Ga", "count": 2, "place_Å": "-4.09 1.39 2.74", "from_the_nearest_atom_with_the_most_spin_Å": 2.35, "neighbours": "4 P at 2.35 to 2.38 Å", "spin_on_each_atom": {"HSE06": 0.011, "DD-PBE0": 0.012, "r²SCAN": 0.008, "PBEsol": 0.014, "PBEsol on the mesh": 0.012}, "spin_in_its_sphere_in_HSE06": {"s": -0.003, "d": 0.01}, "isotropic_a_MHz": {"HSE06": -24.2, "DD-PBE0": -19.8, "r²SCAN": -21.0, "PBEsol": -12.7, "PBEsol on the mesh": -13.5}, "axial_b_MHz": {"HSE06": 1.79, "DD-PBE0": 1.79, "r²SCAN": 1.54, "PBEsol": 1.75, "PBEsol on the mesh": 1.37}, "principal_values_in_HSE06_MHz": [-26.8, -25.2, -20.6], "axis_of_b_in_HSE06": "-0.60 0.50 0.63"}], "zero_field_splitting": {"about": "It's for H = D(Sz² − S(S+1)/3) + E(Sx² − Sy²), and has only the electrons' magnetic dipole interaction, in one spin-polarised determinant. That leaves out spin–orbit coupling, which matters beside heavier atoms, or where two spins share one atom or a diatomic. It isn't corrected for spin contamination, which can change it by tens of per cent. A D or an E under about 150 MHz can be wholly the supercell's, and where E is near D/3, D's sign means little. Unless symmetry makes it zero, a small E beside a large D is rough, and is given only as a bound. It missed its check against 8 measured centres in diamond, SiC and h-BN: HSE06's median error in D's size was 42%, with 6 too large, and PBEsol's was 23%.", "D_MHz": {"HSE06": -1007, "DD-PBE0": -817, "r²SCAN": -894, "PBEsol": -630}, "axis_in_HSE06": "0.71 0.71 0.00"}, "agreement_between_methods": {"about": "Each is against HSE06. The overlap is 1 − Σ|s − s′|/Σ(|s| + |s′|) over all atoms, and is 1 where their spins are the same. The counts and the mean are over the shells above that have a principal value of 5 MHz or more in HSE06, and the mean is of the changes' sizes, in the principal value whose axis lies nearest to that of HSE06's largest.", "DD-PBE0": {"overlap_of_the_atoms'_spins": 0.94, "shells_with_the_same_sign_of_a": "7 of 7", "same_strongest_shell": true, "mean_change_in_the_largest_principal_value_percent": 7}, "r²SCAN": {"overlap_of_the_atoms'_spins": 0.94, "shells_with_the_same_sign_of_a": "7 of 7", "same_strongest_shell": true, "mean_change_in_the_largest_principal_value_percent": 10}, "PBEsol": {"overlap_of_the_atoms'_spins": 0.84, "shells_with_the_same_sign_of_a": "7 of 7", "same_strongest_shell": true, "mean_change_in_the_largest_principal_value_percent": 16}}, "host_crystal": {"space_group": "F-43m", "primitive_cell_Å": ["2.7260 -2.7260 0.0000", "-2.7260 0.0000 -2.7260", "2.7260 2.7260 0.0000"], "supercell_matrix": [[-3, -6, -3], [-3, 0, 3], [-3, 0, -3]], "nearest_image_Å": 16.4}, "run_times": ["a rough start in PBEsol or PBEsol+U, an HSE06 relaxation, and the couplings in HSE06 and then in the three other methods, and in PBEsol on a mesh, in VASP (215 atoms): 8,062 s on 32 vCPUs (AMD EPYC).", "a rough start in PBEsol or PBEsol+U and an HSE06 relaxation of the other state, in VASP (215 atoms): 1,450 s on 32 vCPUs (Intel Xeon)."]}